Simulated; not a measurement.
{"formula": "Ti5Mo4In", "space_group": "P4/mmm", "property": "Bader charges", "method": {"name": "r²SCAN, with Bader's analysis of the density", "program": "our DFT code", "known_error": "In our tests on over 100 crystals, our DFT code's and VASP's mean charges of an element differed by 0.01 e in the median, and by about 0.3 e at most, in perchlorates, where our DFT code's match a calculation with all the electrons."}, "notes": ["Sites are numbered by element in the order of the structure's list, and are given only where an element's atoms differ by 0.05 e or more.", "A Bader charge is not an oxidation state: in a salt it's usually smaller, and in an alloy it also counts how the atoms share the space.", "Our own script averages the atoms' charges, and gives any maximum of the density on a bond between two like atoms of a non-metal or metalloid to those atoms.", "Electrons between the atoms, as in an electride, count as an atom's unless the density has a maximum there."], "structure": {"cell": {"a": 3.223, "c": 15.822}, "sites": [["Ti", "1a", 0, 0, 0], ["Ti", "2g", 0, 0, 0.1954], ["Ti", "2g", 0, 0, 0.3802], ["Mo", "2h", 0.5, 0.5, 0.0961], ["Mo", "2h", 0.5, 0.5, 0.2946], ["In", "1d", 0.5, 0.5, 0.5]], "relaxed_in": "r²SCAN", "starting_structure": "a calculated one from the Alexandria database"}, "values": {"mean_charges_e": {"Ti": 1.08, "Mo": -1.14, "In": -0.82}, "charges_of_unlike_sites_e": {"Ti1": 1.07, "Ti2": 1.11, "Ti3": 1.05, "Mo1": -1.1, "Mo2": -1.19}, "mean_basin_volumes_Å3": {"Ti": 10.9, "Mo": 21.4, "In": 24.1}}, "ground_state": {"method": "r²SCAN", "program": "our DFT code", "energy_above_hull_meV_per_atom": 79, "magnetic_order": "none"}, "run_times": {"this_property": ["Our DFT code, r²SCAN single point with Bader charges (10 atoms, 512 k-points): 38 s on 4 vCPUs (AMD EPYC)."]}}